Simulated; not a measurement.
{"material": "amorphous Sc₀.₆Sr₀.₄O₀.₇₉N₀.₃₄ on 4H-SiC", "family": "amorphous insulators on GaN and silicon carbide", "design": {"channel": "4H-SiC", "host": "Sc", "guest": "Sr", "share": 0.4, "nitrogen": 0.3}, "what": "band alignment of amorphous Sc₀.₆Sr₀.₄O₀.₇₉N₀.₃₄ on 4H-SiC(0001)", "method": "The line-up is the mean of 10 stacks in r²SCAN, and the insulator's edges are the median of 6 vibrating cells in dielectric-dependent PBE0. All were quenched with the learned potential PET-MAD. The channel's edges are HSE06's, with spin–orbit coupling. The code is our DFT code, but for the channel's lattice and spin–orbit shift and the permittivity, which are VASP's. The interfaces are abrupt, with no interlayer. A stack has a gap if r²SCAN gives it over 0.3 eV at its one k-point. The others are averaged in, and the barriers are unsound if they are the majority. The optical permittivity is from r²SCAN in VASP.", "check_against_measurements": {"summary": "Barriers for holes were compared with 18 photoemission values from three groups, mostly of simple oxides on GaN. A change of insulator within one group's values was 0.63 eV off, against 1.03 eV for predicting no change, but among the metal oxides alone it was hardly better than predicting no change. Barriers for electrons failed the same check (1.6 eV off, no better than no change), and oxynitrides, the interface's own dipole and the other properties are unchecked.", "properties": {"barrier for holes": {"bar": "missed, with an error in a change of 0.63 eV, where 0.5 was allowed and predicting no change gives 1.03", "least_change_taken_as_resolved": "0.65 eV"}}, "failed": {"barrier for electrons": "an error in a change of 1.63 eV, against a bar of 0.50 and 1.60 for predicting no change"}}, "known_limit": "Against 12 measured cases on GaN and SiC, ten of this method's conduction edges were within about 0.8 eV, as often high as low. MgO's was about 3 eV too low, and that of an oxide of Al and Ti 1.5 eV too high. So a change in the barrier for electrons between insulators was no better than predicting none.", "caveats": ["By our own rule, a cell is partly crystallised if its cations' strongest Bragg peak is over half a perfect crystal's. Glassy ones have 0.15 to 0.4 of it, and some lie between.", "The hybrid's gaps of these glasses can miss those of real films by about 2 eV either way. Silica's is 9.9 eV against a measured 8.9 (Afanas'ev and Stesmans, 2000), and MgO's barriers on GaN are 2.3 eV for holes and 0.1 for electrons, against a measured 1.2 and 2.8 (Supardan and colleagues, 2019)."], "percent_of_stacks_with_a_gap": 100.0, "channel_gap_ev": 3.137, "values": {"electron_barrier_ev": 0.147, "hole_barrier_ev": 0.306, "insulator_gap_ev": 3.59}, "standard_errors_of_sampling": {"electron_barrier_ev": 0.139, "hole_barrier_ev": 0.131, "insulator_gap_ev": 0.058}, "partly_crystallised_but_counted_with_the_rest": {"stacks": "0 of 10", "cells_of_the_glass": "0 of 6"}, "definitions": "The barrier for holes is the channel's valence edge less the insulator's, and that for electrons is the insulator's conduction edge less the channel's. By our own rule, the glass's valence edge passes over one filled level for every 20 anions, which in oxides usually puts it 0.2 to 0.7 eV under the highest, and with nitrogen can put it further. Its conduction edge passes over up to as many empty levels that are spread over fewer than ten atoms.", "run_times": ["r²SCAN and HSE06 on the channel's crystal in our DFT code (8 atoms): 8 s on 16 vCPUs (Intel Xeon).", "melt, quench and vibrations of the glass with PET-MAD, 6 runs (107 atoms): 1,844 to 2,069 s each on 4 vCPUs (AMD EPYC).", "r²SCAN relaxation of the glass in our DFT code, 6 runs (107 atoms): 149 to 769 s each on 16 vCPUs (AMD EPYC, Intel Xeon).", "levels of the glass in our DFT code, once with HSE06 and twice with dielectric-dependent PBE0, 6 runs (107 atoms): 296 to 974 s each on 16 vCPUs (AMD EPYC, Intel Xeon).", "melt and quench of the insulator on the channel with PET-MAD, 10 runs (285 atoms): 711 to 4,258 s each on 16 vCPUs (AMD EPYC, Intel Xeon).", "r²SCAN relaxation of the stack in our DFT code, 10 runs (381 atoms): 263 to 419 s each on 16 vCPUs (AMD EPYC)."]}